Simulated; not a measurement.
{"formula": "NiRh4Pt5", "space_group": "Pmmm", "property": "magnetocrystalline anisotropy and orbital moments", "method": {"name": "r²SCAN with spin–orbit coupling, in the projected form, by second variation, summed by tetrahedra", "program": "dft", "known_error": "On 20 ferromagnetic metals in our tests, given their measured structures and orders, it had the measured easy direction for 16 and the anisotropy constant within a factor of two for 10, but another order can reverse its sign. r²SCAN has no unique form for spins that can tilt. On 60 random magnets with small cells, in the DFT code but with smearing, older PAW data and coarser k-meshes, the spin–orbit part in its multicollinear form, which we trust less, differed from the projected form's by a median of 21%, and had the other sign for 6. In the projected form, second variation came within 10% of self-consistent runs for 56 of the 58 of those that had both."}, "notes": ["With so heavy an element, second variation can be a third off a self-consistent result.", "The anisotropy is for 0 K, and includes the dipolar energy. We haven't tested the orbital moments against measurements.", "The remaining notes are on the crystal's structure and ground state.", "The magnetic orders were compared without spin–orbit coupling, which is strong on Rh, and can change which is lowest.", "r²SCAN can give a metal moments that are too large, or that the real one lacks, and can choose the wrong order."], "caution": "The crystal's structure or ground state is in some doubt; see the notes after the results.", "values": {"anisotropy_constant_MJ_per_m3": 2.29, "anisotropy_energy_meV_per_magnetic_atom": 0.68, "easy_axis": "b", "hard_axis": "a", "direction_is_clear_of_the_k_point_error": true, "orbital_moments_μB": {"spins along b": {"Ni": 0.042, "Rh1": 0.062, "Rh2": 0.013, "Pt2": 0.076, "Pt3": 0.027}, "spins along c": {"Ni": 0.027, "Rh1": 0.037, "Rh2": 0.009, "Pt2": 0.09, "Pt3": 0.024}}}, "structure": {"cell": {"a": 2.729, "b": 3.842, "c": 13.63}, "sites": [["Ni", "1a", 0, 0, 0], ["Rh", "2q", 0, 0, 0.1961], ["Rh", "2q", 0, 0, 0.3994], ["Pt", "1h", 0.5, 0.5, 0.5], ["Pt", "2t", 0.5, 0.5, 0.0959], ["Pt", "2t", 0.5, 0.5, 0.2968]], "relaxed_in": "r²SCAN", "starting_structure": "a calculated one from the Alexandria database"}, "ground_state": {"method": "r²SCAN", "program": "dft", "energy_above_hull_meV_per_atom": 21, "magnetic_order": "antiferromagnetic", "kind_of_order_is_decided_in_this_method": false}, "notes_on_the_results": {"notes": ["In the calculated order, spins are parallel out to 8.19 Å, and opposed in all of the Rh1–Rh1 pairs at 8.28 Å and in none at 8.55 Å. An element's sites are numbered as they come in the structure. The real crystal's pattern can be another.", "Spin–orbit coupling is added to the collinear state by second variation. In r²SCAN the spin moments within atomic spheres are Ni ±1.03, Rh1 ±0.76, Rh2 ±0.04, Pt2 ±0.40, Pt3 ±0.20 μB. The magnetic atoms are taken to be those of Ni and Rh1.", "The easiest direction is b. Spins along c cost 0.68 meV per magnetic atom more, and along a, the hardest, 1.57. The barrier between the first two is K = 2.29 MJ/m³, to within about 0.16 from the k-points and how they are summed.", "In meV per magnetic atom, the energy along c less that along b is made of +0.57 from spin–orbit coupling in second variation with smearing, +0.10 from removing the smearing and +0.01 from the dipolar fields between the atoms (without a sample's shape). Half the change in each element's spin–orbit energy is Ni +0.14, Rh −0.01, Pt +0.18. That splits what two elements cause together equally between them, and would add up to the first part if second order were exact. Here the shares add up to +0.31, which is far from it, so they are at best a rough guide to which element causes the anisotropy.", "Orbital moments are means over a site's atoms, projected on orthogonalised (Löwdin) atomic orbitals, in second variation, and positive where parallel to the atom's spin.", "The dipolar part is summed over the spin density of the run without spin–orbit coupling. It leaves out each atom's field on itself, taking an atom to be all the points that lie nearest to it.", "In its projected form, r²SCAN sees the spin density only along the direction that is being tested, so a tilt of the spins away from that direction has no exchange field.", "The finest k-mesh has 3,402 points. The directions' energies are summed on it by tetrahedra, which have no smearing but converge more slowly with the k-mesh. The density, the spin and orbital moments and the elements' shares have a Gaussian smearing of 0.1 eV. The PAW data and the cutoff, of 627 eV, are the defaults of the DFT code.", "The remaining notes are on the crystal's structure and ground state.", "The magnetic order is undecided, since the lowest states are too close to rank with confidence."]}, "run_times": {"this_property": ["r²SCAN single point (20 atoms, 126 k-points, spin-polarised): 50 s on 16 vCPUs (Intel Xeon).", "NumPy and SciPy, dipolar sum over the spin density: 8 s on 16 vCPUs (Intel Xeon).", "r²SCAN single point with force-theorem magnetic anisotropy, continued from the converged state, 3 runs (20 atoms, 126 k-points, spin-polarised): from 1.9 min to 14 min (3,402-point k-mesh for the non-self-consistent bands) on 16 vCPUs (Intel Xeon), summing to 23 min.", "Together these used 6.3 vCPU-hours."]}}